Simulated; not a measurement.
{"formula": "Li2Ca4Si4O13", "space_group": "P-1", "property": "band gap", "method": {"name": "HSE06, without phonons or spin–orbit coupling, but for the values that name the coupling", "program": "dft"}, "notes": ["Coordinates of k are in the reciprocal axes of the conventional cell."], "structure": {"cell": {"a": 7.168, "b": 8.214, "c": 10.451, "alpha": 70.82, "beta": 90.08, "gamma": 77.8}, "sites": [["Li", "2i", 0.1907, 0.076, 0.3886], ["Li", "2i", 0.2556, 0.0927, 0.9079], ["Ca", "2i", 0.0756, 0.7103, 0.9064], ["Ca", "2i", 0.0869, 0.6892, 0.5036], ["Ca", "2i", 0.43, 0.2918, 0.1083], ["Ca", "2i", 0.4313, 0.2964, 0.4962], ["Si", "2i", 0.0764, 0.5822, 0.2223], ["Si", "2i", 0.2613, 0.9259, 0.679], ["Si", "2i", 0.2833, 0.8839, 0.1953], ["Si", "2i", 0.3615, 0.4061, 0.7802], ["O", "2i", 0.0912, 0.8224, 0.6653], ["O", "2i", 0.1365, 0.4892, 0.3813], ["O", "2i", 0.1346, 0.4644, 0.1264], ["O", "2i", 0.1454, 0.7691, 0.1519], ["O", "2i", 0.1565, 0.3431, 0.7995], ["O", "2i", 0.2069, 0.1232, 0.5657], ["O", "2i", 0.227, 0.0884, 0.0989], ["O", "2i", 0.2674, 0.912, 0.8399], ["O", "2i", 0.2797, 0.8539, 0.3558], ["O", "2i", 0.3787, 0.5085, 0.8848], ["O", "2i", 0.3832, 0.4969, 0.622], ["O", "2i", 0.4793, 0.8306, 0.6603], ["O", "2i", 0.4984, 0.7964, 0.1583]], "relaxed_in": "r²SCAN", "starting_structure": "a calculated one from the Materials Project"}, "values": {"band_gap_eV": 6.28, "gap_type": "indirect, but nearly direct", "valence_top_at": "zone-boundary point k = (0, 0.5, 0)", "conduction_bottom_at": "Γ", "least_direct_gap_eV": 6.3, "least_direct_gap_at": "Γ", "band_gap_with_spin_orbit_eV": 6.28}, "ground_state": {"method": "r²SCAN", "program": "dft", "energy_above_hull_meV_per_atom": 4, "band_gap_eV": 5.21, "magnetic_order": "none"}, "notes_on_the_results": {"notes": ["Spin–orbit coupling doesn't change the gap in r²SCAN on this structure, and so is taken not to change HSE06's."], "on_the_method": {"known_error": "In our tests on 19 crystals other than halides to which it gave over 6 eV, HSE06 missed the measured gap, mostly an edge of absorption, by 0.65 eV on average, and was usually too narrow."}}, "run_times": {"this_property": ["HSE06 single point with band energies (46 atoms, 12 k-points, bands at 6 k-points): 43 s on 16 vCPUs (AMD EPYC).", "r²SCAN+SOC single point with band energies (46 atoms, 24 k-points, with a search for the band edges over many further k-points): 50 s on 16 vCPUs (AMD EPYC).", "Together these used 25 vCPU-minutes.", "Of these, the runs added for a study of the band edges with spin–orbit coupling (methods run: r²SCAN+SOC) used 13 vCPU-minutes.", "A calculation may also rest on runs that weren't added for it."]}}